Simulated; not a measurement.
{"formula": "K3PuSe4", "space_group": "P2/c", "property": "Bader charges", "method": {"name": "r²SCAN+rVV10, with Bader's analysis of the density", "program": "our DFT code", "known_error": "In our tests on over 100 crystals, our DFT code's and VASP's mean charges of an element differed by 0.01 e in the median, and by about 0.3 e at most, in perchlorates, where our DFT code's match a calculation with all the electrons."}, "notes": ["Sites are numbered by element in the order of the structure's list, and are given only where an element's atoms differ by 0.05 e or more.", "A Bader charge is not an oxidation state: in a salt it's usually smaller, and in an alloy it also counts how the atoms share the space.", "Our own script averages the atoms' charges, and gives any maximum of the density on a bond between two like atoms of a non-metal or metalloid to those atoms.", "The values leave out spin–orbit coupling.", "The remaining notes are on the crystal's structure and ground state.", "A partly filled 5f shell has several states in r²SCAN, and a calculation can end in one that is up to 0.1 eV per atom above the lowest, with another gap and another ranking of the magnetic orders.", "r²SCAN puts the filled 5f levels of plutonium too high and the empty ones too low, so the real gap may be much wider than r²SCAN's.", "r²SCAN+rVV10 can choose the wrong magnetic order, or give one to a crystal that really has none."], "caution": "The crystal's structure or ground state is in some doubt; see the notes after the results.", "structure": {"cell": {"a": 8.028, "b": 9.074, "c": 7.377, "beta": 109.97}, "sites": [["K", "2e", 0, 0.1186, 0.25], ["K", "2e", 0, 0.6135, 0.25], ["K", "2f", 0.5, 0.3819, 0.25], ["Pu", "2f", 0.5, 0.8754, 0.25], ["Se", "4g", 0.2764, 0.3342, 0.5397], ["Se", "4g", 0.3008, 0.102, 0.9948]], "relaxed_in": "r²SCAN+rVV10", "starting_structure": "a calculated one from the Alexandria database"}, "values": {"mean_charges_e": {"K": 0.8, "Pu": 1.79, "Se": -1.05}, "charges_of_unlike_sites_e": {"Se1": -1.08, "Se2": -1.01}, "mean_basin_volumes_Å3": {"K": 22.1, "Pu": 20.0, "Se": 41.6}}, "ground_state": {"method": "r²SCAN+rVV10", "program": "our DFT code", "energy_above_hull_meV_per_atom": 84, "magnetic_order": "antiferromagnetic"}, "notes_on_the_results": {"notes": ["The remaining notes are on the crystal's structure and ground state.", "The ground state's moments on plutonium are the spins alone, without the orbital moments that spin–orbit coupling brings. The real moments on plutonium, and their order, may be quite different, or they may vanish.", "The ground state's band edges weren't searched for again with spin–orbit coupling, so its gap with that may be too wide."]}, "run_times": {"this_property": ["Our DFT code, r²SCAN+rVV10 single point with Bader charges (32 atoms, 90 k-points, spin-polarised): 18 min on 16 vCPUs (Intel Xeon)."]}}